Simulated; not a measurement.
{"material": "amorphous Zr₃₅Hf₂₅La₂₅Ti₁₅ oxide", "nominal_atomic_percent": {"Hf": 8.7, "La": 8.7, "O": 65.22, "Ti": 5.22, "Zr": 12.17}, "how_its_cells_were_made": "The learned potential PET-MAD-S 1.6 cooled 6 melts of about 99 atoms (starting temperature 4400 to 4500 K) at 97 to 99 K/ps, with its pressure corrected to DFT's, to 45% of their starting temperature, and then to 300 K in a few ps. VASP, in r²SCAN+rVV10 without spin, then relaxed each glass's atoms and volume at 0 K. Springs kept the hot anions from pairing. So fast a quench leaves more disorder than a real glass has, and the composition may really crystallise or unmix.", "cell": "Number 1 of 6. One cell's values scatter about the glass's.", "atoms_in_the_cell": {"Hf": 9, "La": 8, "O": 64, "Ti": 5, "Zr": 12}, "structure": {"method": "A learned potential's quench, last relaxed in r²SCAN+rVV10 by our DFT code.", "cubic_cell_side_angstrom": 10.951, "positions_angstrom": {"Hf": [[3.31, 6.44, 1.45], [1.2, 8.12, 4.03], [2.75, 7.09, 6.78], [4.98, 5.59, 4.64], [7.37, 0.69, 6.35], [4.03, 1.72, 9.03], [5.85, 2.33, 3.69], [5.71, 3.4, 6.92], [6.28, 1.24, 0.36]], "La": [[6.62, 4.86, 1.01], [2.05, 9.16, 9.73], [0.01, 4.89, 2.43], [3.21, 2.69, 1.15], [1.37, 4.51, 9.4], [9.15, 10.19, 8.98], [2.28, 3.35, 5.55], [0.85, 10.93, 6.71]], "O": [[4.28, 0.59, 0.13], [9.15, 5.84, 4.17], [10.79, 5.18, 0.08], [1.18, 7.57, 8.1], [2.33, 9.76, 3.43], [7.15, 2.63, 5.51], [5.46, 2.81, 1.76], [7.79, 2.68, 0.14], [3.17, 5.65, 8.27], [4.68, 5.86, 10.94], [6.02, 1.53, 7.66], [3.79, 2.95, 7.42], [10.14, 2.93, 9.5], [4.73, 7.09, 5.98], [10.23, 9.19, 6.93], [6.57, 6.82, 4.19], [4.04, 1.0, 3.11], [6.76, 10.79, 9.88], [1.79, 2.9, 3.17], [10.43, 8.36, 3.12], [0.56, 10.67, 8.91], [0.08, 8.39, 0.13], [9.19, 1.17, 7.33], [9.62, 3.38, 4.42], [6.48, 7.4, 8.03], [1.81, 6.7, 2.87], [2.68, 0.85, 5.36], [0.19, 1.23, 4.82], [5.33, 2.63, 10.16], [5.58, 8.37, 10.18], [0.66, 6.96, 5.63], [3.78, 10.73, 8.53], [2.4, 8.93, 5.79], [4.72, 3.52, 4.98], [7.8, 5.85, 10.08], [8.51, 8.6, 10.62], [8.46, 0.3, 4.7], [3.84, 8.12, 8.35], [2.1, 0.43, 1.4], [10.07, 2.76, 1.78], [5.99, 4.76, 8.41], [9.88, 6.4, 8.6], [5.85, 0.53, 4.85], [6.69, 7.39, 1.59], [8.78, 4.15, 7.09], [5.22, 9.52, 6.4], [9.49, 0.38, 0.18], [6.98, 4.16, 3.45], [8.25, 9.36, 2.08], [2.25, 4.91, 0.8], [7.39, 9.88, 7.39], [6.64, 5.12, 6.02], [4.96, 9.38, 3.47], [4.53, 5.56, 2.7], [8.57, 7.09, 6.55], [10.71, 0.2, 2.6], [0.63, 3.12, 7.25], [3.22, 8.44, 0.9], [7.71, 8.92, 4.55], [6.0, 10.3, 1.41], [9.01, 6.21, 1.62], [7.38, 1.28, 2.61], [2.44, 2.56, 9.88], [2.96, 5.54, 5.36]], "Ti": [[9.5, 2.21, 0.16], [8.16, 4.46, 4.86], [6.83, 8.79, 0.48], [10.47, 7.44, 7.03], [9.88, 2.84, 7.7]], "Zr": [[8.23, 7.38, 3.16], [1.65, 0.86, 3.36], [5.51, 9.63, 8.5], [6.88, 10.32, 3.38], [4.89, 6.44, 9.06], [3.97, 10.24, 4.99], [7.87, 5.8, 8.01], [3.82, 10.25, 1.74], [10.1, 9.66, 1.41], [9.6, 6.71, 10.65], [6.65, 7.95, 6.0], [9.5, 1.57, 3.6]]}}, "density": {"method": "The volume that VASP's r²SCAN+rVV10 gave after the learned potential's quench.", "known_error": "It was 4% from the measured density (root mean square) in 45 oxide glasses and dense films.", "g_per_cm3": 6.42}, "thermal_conductivity": {"method": "Calculated by the harmonic theory of Allen and Feldman, in r²SCAN+rVV10 without spin, by our plane-wave PAW DFT code. That relaxed the cell's atoms again at its volume, to 0.003 eV/Å, and found its force constants by perturbation theory, at 500 eV and Γ. They were interpolated to 4×4×4 wavevectors, with the long-ranged forces of the Born charges. A mode's diffusivity sums its couplings to the others by the heat flux, and we gave that sum's delta function a Gaussian's standard deviation of 1.1 meV, which is four spacings of the lower half of the modes. The modes have Bose–Einstein statistics, and the structure is frozen at every temperature. Anharmonicity, the long free paths of sound waves, any electrons' heat and a film's interfaces are left out.", "known_error": "It usually reads low, and it failed its check on films. For about 55 bulk oxide glasses at room temperature, it gave a median 0.8 of the measured value, and 0.65 to 1.1 for eight in ten. About a quarter of those were measured as diffusivities, which we multiplied by our own heat capacities. For 19 oxide and nitride films the median was 0.8 too, but that range was 0.5 to 1.6, and it predicted the changes between one laboratory's films no better than assuming none. In–Zn and In–Ga–Zn oxides read 0.45 to 0.75, and no oxide of Hf or Zr could be checked. Other temperatures are nearly unchecked, and the cold values can be much lower still, as Si₃N₄'s was at 100 K.", "at_300_k_w_per_m_k": 0.827, "along_x_y_and_z_at_300_k_w_per_m_k": [0.781, 0.792, 0.909], "by_temperature_w_per_m_k": {"100 K": 0.405, "150 K": 0.564, "200 K": 0.682, "250 K": 0.767, "300 K": 0.827, "400 K": 0.901, "500 K": 0.942, "600 K": 0.967}}, "dielectric_response": {"method": "Perturbation theory in r²SCAN+rVV10 by our DFT code, on a shifted 2×2×2 mesh, with the ions' part from the harmonic modes at Γ. One soft mode can dominate that part in a cell.", "known_error": "These weren't themselves checked against measurements. In 356 oxide cells both constants were a median 2% above those of a method in VASP, whose static constant erred by about 25% against measured oxides. That one was 1.6 to 1.8 times too high for five of nine films with much La or Zr, and only 0.4 to 0.6 of the four highest measured constants, those of Nb₂O₅, SrTa₂O₆, LaLuO₃ and a bismuth borate.", "electronic_dielectric_constant": 4.46, "static_dielectric_constant": 21.1, "mean_born_charges_e": {"Hf": 4.84, "La": 4.34, "O": -2.51, "Ti": 4.46, "Zr": 4.99}}, "run_times": ["r²SCAN+rVV10 relaxation, perturbation theory with a field and Allen–Feldman sums in our DFT code (98 atoms): 491 s on 16 vCPUs (AMD EPYC)."]}